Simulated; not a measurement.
{"formula": "Cd2TeSe", "space_group": "R3m", "property": "surface energy and band edges", "of": {"face": "(1 1 -2 0)", "termination": "Cd2TeSe, with Cd2TeSe at 2.23 Å beneath it as cut"}, "method": {"name": "r²SCAN+rVV10 on a slab, with HSE06 for the band edges that are marked so", "program": "our DFT code", "known_error": "In our tests on ten faces, ionisation energies were on average 0.4 eV off in HSE06 and 0.8 in r²SCAN, and up to 1.1 and 1.7 too low (MgO), and seven faces' affinities 0.3 and 0.4 eV off on average, and up to 0.9 and 1.2; the surface energy is untested."}, "notes": ["The cut breaks 3.6 Cd–Se (2.69 Å) and 3.6 Cd–Te (2.78 Å) bonds per nm², for the two new faces together.", "The slab is bare and stoichiometric. A learned potential (PET-OMat) chose its cut and starting positions, from which r²SCAN+rVV10 relaxed it, with its middle held. A reconstruction may have been missed.", "The remaining notes are on the crystal's structure and ground state.", "Without spin–orbit coupling, a narrow gap in r²SCAN+rVV10 of a compound of Sb, Te, Hg or Tl can be too wide as well as too narrow.", "With spin–orbit coupling a gap in r²SCAN+rVV10 is usually too narrow, so it needn't be nearer the real one than the gap without."], "values": {"surface_energy_J_per_m2": 0.38, "ionisation_energy_eV": 5.47, "electron_affinity_eV": 4.84, "ionisation_energy_hse06_eV": 5.7, "electron_affinity_hse06_eV": 4.65, "gap_at_face_eV": 0.62, "tensile_surface_stress_averaged_over_directions_N_per_m": 0.4, "outer_atoms_move_out_from_slab_middle_A": {"Cd": {"least": -0.71, "greatest": -0.45}, "Te": 0.44, "Se": -0.04}}, "structure": {"cell": {"a": 4.462, "c": 21.862}, "sites": [["Cd", "3a", 0, 0, 0], ["Cd", "3a", 0, 0, 0.4894], ["Te", "3a", 0, 0, 0.6184], ["Se", "3a", 0, 0, 0.1207]], "relaxed_in": "r²SCAN+rVV10", "starting_structure": "a calculated one from the Alexandria database", "slab": {"atoms": 40, "thickness_A": 22.3, "surface_cell": {"a": 7.73, "b": 7.73, "gamma": 109.5}}}, "ground_state": {"method": "r²SCAN+rVV10", "program": "our DFT code", "energy_above_hull_meV_per_atom": 19, "magnetic_order": "none"}, "repeats": [{"of": "a slab", "report": ["VASP repeated this slab, with its atoms where our DFT code left them. Its figures, with our DFT code's in brackets, are: surface energy 0.37 J/m² (0.38 J/m²); surface stress 0.4 N/m (0.4 N/m); ionisation energy 5.46 eV (5.47 eV); electron affinity 4.85 eV (4.84 eV); ionisation energy in HSE06 5.70 eV (5.70 eV); electron affinity in HSE06 4.66 eV (4.65 eV).", "Its runs were for 2 slabs together."]}], "notes_on_the_results": {"notes": ["The values leave out spin–orbit coupling, which takes the crystal's gap from 0.62 to 0.37 eV, and can move both band edges."]}, "run_times": {"this_property": ["The learned potential PET-OMat, first guess at the structure, which DFT may not use (4 atoms): 10 s on 4 vCPUs (Intel Xeon).", "The learned potential PET-OMat, screening and relaxations of candidate slabs, 4 runs (at most 128 atoms): from 48 s (1 face) to 5.7 min (12 faces) on 16 vCPUs, summing to 8.9 min.", "Our DFT code, r²SCAN+rVV10 relaxation in a fixed cell, 4 runs (cell with vacuum): from 47 s (28 atoms, 9 k-points, 4 steps) to 75 s (40 atoms, 9 k-points, 5 steps) on 16 vCPUs (AMD EPYC), summing to 3.9 min.", "Our DFT code, r²SCAN+rVV10 single point, 15 runs (cell with vacuum): from 21 s (28 atoms, 9 k-points) to 4.0 min (40 atoms, 52 k-points) on 16 vCPUs (AMD EPYC), summing to 21 min.", "Our DFT code, r²SCAN+rVV10 single point, 6 runs (4 atoms): from 15 s (256 k-points) to 2.2 min (1,794 k-points) on 4 vCPUs (AMD EPYC), summing to 5.2 min.", "Our DFT code, r²SCAN+rVV10 single point with band energies, 2 runs (40 atoms, cell with vacuum): 98 s (16 k-points, bands at 20 k-points) and 1.9 min (21 k-points, bands at 21 k-points) on 16 vCPUs (AMD EPYC).", "Our DFT code, r²SCAN+rVV10 single point with band energies, 2 runs (4 atoms, bands at 1 k-point): 6 s (108 k-points) and 7 s (196 k-points) on 4 vCPUs (AMD EPYC).", "Our DFT code, HSE06 single point (4 atoms, 108 k-points): 11 s on 16 vCPUs (AMD EPYC).", "Our DFT code, HSE06 single point, 2 runs (28 atoms, cell with vacuum): 19 min (9 k-points) and 19 min (8 k-points) on 16 vCPUs (AMD EPYC).", "Together these used 20 vCPU-hours.", "These runs were for 6 cuts of its faces together."]}}